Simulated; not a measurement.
{"guest": "Sc", "face": "Mo₃Si(110)", "about": "Sc in place of Mo, from the face inwards. That bears on whether it gathers at the face of a growing film of Mo3Si, or is buried in it. The face was cut from the crystal with a = 4.89 Å, with Si outermost.", "method": "Plane-wave PAW DFT in VASP 6.6.1, with its usual datasets at 450 eV. rev-vdW-DF2 made the structures, from the proposals of the learned potential PET-MAD. RPBE, BEEF-vdW and r²SCAN+rVV10 are single points on those, with all lengths scaled to each one's own lattice. The face is an ideal one, in a small cell with no other defect, and energies are electronic unless they say otherwise. The slab is Mo36Si16, 10.1 Å thick with its lowest 16 atoms held, in a cell of 0.68 nm² by 23.9 Å. Its k-mesh is 3×3 for structures and 4×4 shifted for energies, which are extrapolated from a Gaussian smearing of 0.2 eV, and have a dipole correction. The slab's runs have no spin, and each state was tested for a magnet from one start in rev-vdW-DF2. Against rev-vdW-DF2's, lengths are +0.8% in RPBE, +0.4% in BEEF-vdW, -0.2% in r²SCAN+rVV10. The guest is counted from solid Sc, and the atom that it replaces from solid Mo, which needn't be in equilibrium with this compound.", "search": "One Mo atom was replaced in each of 4 of its planes. At each site, PET-MAD relaxed 32 starts up to 1.5 Å off the site, and DFT the lowest one or two that stayed within 2.4 Å of it and left the other atoms on theirs. Any structure in which whole planes of the film had slid was set aside, even if lower, since these values are for the unfaulted film. The guest may be lower between the atoms, on top of the face, or where a neighbour has filled the site, none of which is sought here, and nor is any barrier.", "known_errors": ["Our check against measurements, mostly quoted ones, had only lone atoms in pure metals, with no halogen and only two on a lattice site. It added the interstitials' zero-point energies. For the deepest H's energy against the enthalpy of solution in the bulk, in 14 cases (H), rev-vdW-DF2 was off by a mean 0.11 eV (24% of their mean size), and by 21% in the changes between them, which met our mark. The first figure is 42% in RPBE, 52% in BEEF-vdW and 23% in r²SCAN+rVV10. For the face's state against the deepest, beside the enthalpy of segregation, in 15 cases (C, S, Si and H), rev-vdW-DF2 was off by a mean 0.29 eV (23% of their mean size), and by 56% in the changes between them, which missed our mark. The first figure is 25% in RPBE, 25% in BEEF-vdW and 30% in r²SCAN+rVV10. Those on a lattice site were off by 0.70 eV (50%) and 0.75 eV (79%), against measurements that we had marked beforehand as weak.", "In random samples, the differences between a case's states and tops moved by a mean 0.01 eV (1% of their mean size) and at most 0.10 eV, in 174 cases, with two more k-points each way in rev-vdW-DF2. Lone atoms' formation energies then moved by a mean 0.01 eV (1% of their mean size) and at most 0.14 eV, in 171 cases. The Bader charges' grid wasn't tested.", "Our DFT code, a second code with its own datasets, differed on the energies between states and tops by a mean 0.02 eV (1% of their mean size) and at most 0.14 eV, in 122 cases, and in r²SCAN+rVV10 by a mean 0.02 eV (1% of their mean size) and at most 0.15 eV, in 122 cases. It didn't repeat the formation energies.", "On lattice sites, a larger slab moved those differences in rev-vdW-DF2 by a mean 0.11 eV (13% of their mean size) and at most 0.53 eV, in 18 cases, and the formation energies by a mean 0.09 eV (5% of their mean size) and at most 0.59 eV, in 20 cases.", "Between the atoms, a larger slab moved those differences in rev-vdW-DF2 by a mean 0.08 eV (4% of their mean size) and at most 0.37 eV, in 9 cases, and the formation energies by a mean 0.05 eV (4% of their mean size) and at most 0.20 eV, in 9 cases.", "With three times the starts, on the same potential, 1 of 119 states and 1 of 15 tops were new or over 0.05 eV lower."], "sites": [{"site_under_the_outermost_atoms_Å": 0.6, "the_guest_lies": "in the site", "formation_energy_eV": {"rev-vdW-DF2": -1.37, "RPBE": -1.2, "BEEF-vdW": -1.27, "r²SCAN+rVV10": -1.4, "range": "0.20 eV, 15% of their mean size", "signs": "agree"}, "energy_over_that_at_4.1_Å_eV": {"rev-vdW-DF2": -1.26, "RPBE": -1.31, "BEEF-vdW": -1.26, "r²SCAN+rVV10": -1.41, "range": "0.15 eV, 11% of their mean size", "signs": "agree"}, "in_rev-vdW-DF2": {"move_off_the_site_Å": 0.35, "height_over_the_clean_face's_outermost_atoms_Å": -0.22, "nearest_neighbours_Å": {"Si": [2.66, 2.66, 2.75, 3.05], "Mo": [2.79, 3.05, 3.05, 3.15, 3.15, 3.23, 3.23]}, "bader_charge_e": 1.38, "largest_move_of_a_film_atom_Å": 0.12, "it_and_its_neighbours_Å": "Sc 0.00 0.00 -0.22; Si -0.91 -2.49 0.02; Si 2.04 1.69 0.02; Si -2.24 1.58 0.03; Mo -1.46 1.04 -2.36; Si 0.58 -0.41 -3.19; Mo 2.73 -0.42 -1.53; Mo 1.31 -2.43 -1.53; Mo -0.21 3.12 -0.58; Mo -3.01 -0.84 -0.58; Mo 1.19 2.10 -2.36; Mo -1.59 -1.83 -2.36"}}, {"site_under_the_outermost_atoms_Å": 1.5, "the_guest_lies": "in the site", "formation_energy_eV": {"rev-vdW-DF2": -0.12, "RPBE": 0.1, "BEEF-vdW": -0.04, "r²SCAN+rVV10": -0.03, "range": "0.22 eV, of values near zero", "signs": "differ"}, "energy_over_that_at_4.1_Å_eV": {"rev-vdW-DF2": -0.01, "RPBE": -0.01, "BEEF-vdW": -0.02, "r²SCAN+rVV10": -0.05, "range": "0.04 eV, of values near zero", "signs": "too near zero to tell"}, "in_rev-vdW-DF2": {"move_off_the_site_Å": 0.15, "height_over_the_clean_face's_outermost_atoms_Å": -1.39, "nearest_neighbours_Å": {"Mo": [2.47, 2.47, 2.98, 2.98, 3.1, 3.1, 3.13, 3.13], "Si": [2.68, 2.68, 2.78, 2.78]}, "bader_charge_e": 1.16, "largest_move_of_a_film_atom_Å": 0.1, "it_and_its_neighbours_Å": "Sc 0.00 0.00 -1.39; Mo -1.40 -2.03 -1.50; Mo 1.40 2.03 -1.50; Si 0.82 -2.11 0.05; Si -0.82 2.11 0.05; Si -2.10 -0.01 -3.20; Si 2.10 0.01 -3.20; Mo -2.82 0.48 -0.54; Mo 2.82 -0.48 -0.54; Mo 0.00 -1.51 -4.09; Mo 0.00 1.51 -4.09; Mo -1.50 2.56 -2.37; Mo 1.50 -2.56 -2.37"}}, {"site_under_the_outermost_atoms_Å": 2.4, "the_guest_lies": "in the site", "formation_energy_eV": {"rev-vdW-DF2": 0.18, "RPBE": 0.41, "BEEF-vdW": 0.27, "r²SCAN+rVV10": 0.33, "range": "0.23 eV, 77% of their mean size", "signs": "agree"}, "energy_over_that_at_4.1_Å_eV": {"rev-vdW-DF2": 0.29, "RPBE": 0.3, "BEEF-vdW": 0.29, "r²SCAN+rVV10": 0.32, "range": "0.03 eV, 10% of their mean size", "signs": "agree"}, "in_rev-vdW-DF2": {"move_off_the_site_Å": 0.04, "height_over_the_clean_face's_outermost_atoms_Å": -2.37, "nearest_neighbours_Å": {"Mo": [2.5, 2.62, 2.92, 2.92, 2.99, 2.99, 3.05, 3.05, 3.07, 3.07], "Si": [2.58, 2.67, 2.77, 2.77]}, "bader_charge_e": 1.18, "largest_move_of_a_film_atom_Å": 0.11, "it_and_its_neighbours_Å": "Sc 0.00 0.00 -2.37; Mo -1.48 1.04 -4.10; Si -0.68 0.48 0.07; Mo 1.48 -1.05 -0.48; Si 2.07 -1.46 -3.22; Si -2.19 -1.46 -3.23; Si 0.65 2.56 -3.23; Mo 2.71 1.10 -2.37; Mo -0.13 -2.92 -2.37; Mo 1.36 0.54 -4.97; Mo -0.06 -1.46 -4.97; Mo -1.55 -1.90 -0.56; Mo 1.27 2.09 -0.56; Mo -1.49 2.55 -1.51; Mo -2.90 0.55 -1.51"}}, {"site_under_the_outermost_atoms_Å": 4.1, "the_guest_lies": "in the site", "formation_energy_eV": {"rev-vdW-DF2": -0.11, "RPBE": 0.11, "BEEF-vdW": -0.01, "r²SCAN+rVV10": 0.01, "range": "0.22 eV, of values near zero", "signs": "differ"}, "in_rev-vdW-DF2": {"move_off_the_site_Å": 0.03, "height_over_the_clean_face's_outermost_atoms_Å": -4.06, "nearest_neighbours_Å": {"Mo": [2.48, 2.52, 3.0, 3.0, 3.01, 3.01, 3.01, 3.01, 3.02, 3.02], "Si": [2.74, 2.74, 2.74, 2.78]}, "bader_charge_e": 1.17, "largest_move_of_a_film_atom_Å": 0.06, "it_and_its_neighbours_Å": "Sc 0.00 0.00 -4.06; Mo -1.42 1.01 -5.83; Mo 1.49 -1.06 -2.34; Si 2.11 1.52 -3.21; Si -0.73 -2.50 -3.21; Si -2.13 1.51 -3.21; Si 0.69 -0.49 -6.71; Mo -1.45 -0.48 -1.48; Mo -0.03 1.53 -1.48; Mo -2.84 -0.98 -4.08; Mo -0.02 3.01 -4.08; Mo 1.37 2.03 -5.82; Mo -1.45 -1.97 -5.82; Mo 1.41 -2.50 -4.97; Mo 2.83 -0.50 -4.97"}}], "run_times": ["rev-vdW-DF2 single points on a crystal at several volumes in VASP, 3 runs (1 to 8 atoms): 353 to 710 s each on 16 vCPUs (AMD EPYC).", "RPBE single points on a crystal at several volumes in VASP, 3 runs (1 to 8 atoms): 25 to 120 s each on 16 vCPUs (AMD EPYC).", "BEEF-vdW single points on a crystal at several volumes in VASP, 3 runs (1 to 8 atoms): 420 to 589 s each on 16 vCPUs (AMD EPYC, Intel Xeon).", "r²SCAN+rVV10 single points on a crystal at several volumes in VASP, 3 runs (1 to 8 atoms): 94 to 455 s each on 16 vCPUs (AMD EPYC).", "a search with the learned potential PET-MAD, 5 runs (52 atoms): 26 to 41 s each on 16 vCPUs (AMD EPYC, Intel Xeon).", "rev-vdW-DF2 relaxation of a slab in VASP, with the learned potential PET-MAD choosing the steps, 6 runs (52 atoms): 540 to 1,381 s each on 16 vCPUs (AMD EPYC).", "rev-vdW-DF2 single point on a slab in VASP, with Bader's charges by critic2, 5 runs (52 atoms): 645 to 866 s each on 16 vCPUs (AMD EPYC, Intel Xeon).", "RPBE, BEEF-vdW and r²SCAN+rVV10 single points on a slab in VASP, 5 runs (52 atoms): 2,684 to 3,777 s each on 16 vCPUs (AMD EPYC, Intel Xeon).", "rev-vdW-DF2 test for spin in VASP, 5 runs (52 atoms): 1,137 to 3,646 s each on 16 vCPUs (AMD EPYC, Intel Xeon)."]}